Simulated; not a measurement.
{"what": "Modifying a surface, as before an etch: added S, on bare Ru(10-10)", "coverage": "4 S atoms in the cell, which is 4.4 per nm², or 1/2 for each (1×1) cell of the unreconstructed face", "series": "The coverage changes, through 1, 2, 4, 6, 8, 12 and 16 in the cell.", "method": "Plane-wave PAW DFT in our DFT code, with a smooth cutoff centred on 570 eV, a shifted 3×4 mesh, a dipole correction, and Gaussian smearing of 0.2 eV, extrapolated to zero. Slabs and gases were relaxed in r²SCAN+rVV10. RPBE and rev-vdW-DF2 are single points on the r²SCAN+rVV10 structures and lattice, and of those only rev-vdW-DF2 has dispersion. The cell keeps the untreated lattice, so a modified layer can be strained. Energies have no zero-point, thermal or spin–orbit terms, and none is a barrier. Each slab's energy had a search for lower electronic states, spin-polarised ones included. Each gas is the lowest of a few shapes, in each functional's own lowest spin, which needn't be the measured ground state.", "starting_surface": "Ru₆₄, over 91.7 Å². The slab was cut from the bulk crystal, with 8 atomic layers. The lowest 2 are held at the bulk's places.", "search": "Basin hopping with short anneals, on the learned potentials PET-MAD-XS and PET-MAD-S (1.6), which have no spin, tried 8,274 structures, with the added atoms on the surface, in its bonds and beneath it. The lowest structures with other added elements were also tried here, first on a learned potential. The surface's own atoms could move, but none was added or lost. A structure didn't count if a molecule had come off, if two like added atoms had bonded, if one lay among the held atoms, or if it stood over 6 Å above the starting top. DFT calculated 16 of them and relaxed 1, with PET-MAD-S choosing the optimiser's steps. The lowest in this cell needn't be the real surface's form, nor one that it can reach.", "known_errors": "This kind's check against measurements passed for structures, and missed for energies and levels. In r²SCAN+rVV10, 25 bond lengths of adatoms on metals, Si and Ge were off by a mean 1.3% (0.03 Å), and the commonest site was right in all 30 layers, though for I on Ni(100) the lowest structure was a rebuilt one, and not the measured overlayer. It overbound H, O, Cl and I on metals by a mean 12% of the bond to the free atom (0.41 eV in 14 cases, against a mark of 8%), and by 28% in the four with a halogen. On those 14, rev-vdW-DF2 erred by 12% and RPBE by 5%. They take the lowest calculated coverage, which can be below the measured one. In r²SCAN+rVV10, eight changes of a work function, ionisation energy or electron affinity were off by a mean 38% (0.51 eV, against a mark of 25%), and 11 of 12 measured signs were right. The largest error was 87% (2.6 eV), for O on diamond, where the search found a rebuilt layer that the real surface needn't have. Against nine measured enthalpies of reactions among main-group gases, the bare electronic energies were off by a mean 2% (0.16 eV) in r²SCAN+rVV10, 8% in RPBE, 5% in rev-vdW-DF2 and 2% in HSE06. Against four of tungsten's fluorides, which also lack spin–orbit coupling, r²SCAN+rVV10 overbound by a mean 7% (0.9 eV). Removal energies haven't been checked against measurements, and aren't etch rates. They can jump by several eV between coverages, with how well the hole heals. Of about 1,600 whose remaining atoms another calculation also reached, a fifth were over 10% lower with the rest in its lowest known form. RPBE's removal energies can be far below the others'. In one test each on Si, TiN and HfO₂, relaxing the slabs in RPBE at its own volume raised them by 1, 5 and 19% (up to 0.65 eV), which closed under a fifth of that difference. A second search, twice as hard and from another seed, ended over 0.05 eV a cell above or below the first in 3 of 78 plain overlayers, and in 33 of 76 rebuilt layers. Those 33 differed by a median 3% of the mean reaction energy (0.04 eV), and four by over 10%. On the same structures and one k-point, VASP differed from our DFT code by a mean 0.7% in both 173 reaction energies (0.01 eV) and 100 removal energies (0.03 eV).", "doubts": ["Some of these results are doubtful; see the notes after them."], "lowest_structure_in_r²SCAN+rVV10": "The added atoms lie on the surface, and break none of its back bonds.", "reaction_energies_eV (negative is downhill)": [{"reaction": "1/2 S₂(g) → S(surface)", "mean_from_the_starting_surface": {"r²SCAN+rVV10": -3.73, "RPBE": -2.98, "rev-vdW-DF2": -3.58}, "methods_on_its_sign": "they agree", "mean_from_2_to_4_in_the_cell": {"r²SCAN+rVV10": -3.7, "RPBE": -2.96, "rev-vdW-DF2": -3.57}}, {"reaction": "S(g) → S(surface)", "mean_from_the_starting_surface": {"r²SCAN+rVV10": -6.15, "RPBE": -5.33, "rev-vdW-DF2": -6.04}, "methods_on_its_sign": "they agree"}, {"reaction": "H₂S(g) → S(surface) + H₂(g)", "mean_from_the_starting_surface": {"r²SCAN+rVV10": -2.91, "RPBE": -2.22, "rev-vdW-DF2": -2.81}, "methods_on_its_sign": "they agree"}], "taking_off_an_atom": {"about": "The energy to take one atom of the surface into the gas, alone or with ligands from within 5 Å. PET-MAD-S ranked up to 12 unlike atoms that have enough within that reach, mostly with only their own and the nearest others, and DFT relaxed what the easiest of those left behind. That had no further search, so each value is an upper bound on its reaction's energy in this cell. A lone atom was taken from a modified site. Bonds and moves are net changes, since a like atom can drop into the hole. Only these products were tried.", "from_this_surface": [{"leaves_as": "Ru(g)", "its_unpaired_electrons_in_r²SCAN+rVV10": 4, "energy_eV": {"r²SCAN+rVV10": 7.5, "RPBE": 6.53, "rev-vdW-DF2": 7.93}, "methods_on_the_sign": "they agree", "bonds_cut": {"Ru–Ru": 8, "Ru–S": 1}, "atoms_tried": 2, "largest_move_of_the_rest_Å": 0.09, "doubts": ["Some of these results are doubtful; see the notes after them."], "notes_on_the_results": {"doubts": ["It's magnetic in r²SCAN+rVV10 (9.2 μB over all atoms) but hardly or not at all in RPBE, so that may be r²SCAN's known excess of magnetism.", "In r²SCAN+rVV10 the program warned of: unconfirmed state.", "In RPBE the program warned of: unconfirmed state.", "In rev-vdW-DF2 the program warned of: unconfirmed state."]}}], "from_the_starting_surface": [{"leaves_as": "Ru(g)", "its_unpaired_electrons_in_r²SCAN+rVV10": 4, "energy_eV": {"r²SCAN+rVV10": 7.91, "RPBE": 6.92, "rev-vdW-DF2": 8.22}, "methods_on_the_sign": "they agree", "bonds_cut": {"Ru–Ru": 8}, "atoms_tried": 3, "largest_move_of_the_rest_Å": 0.07, "doubts": ["Some of these results are doubtful; see the notes after them."], "notes_on_the_results": {"doubts": ["It's magnetic in r²SCAN+rVV10 (13.0 μB over all atoms) but hardly or not at all in RPBE, so that may be r²SCAN's known excess of magnetism.", "In r²SCAN+rVV10 the program warned of: unconfirmed state.", "In RPBE the program warned of: unconfirmed state.", "In rev-vdW-DF2 the program warned of: unconfirmed state."]}}]}, "the_modified_layer": {"about": "All in r²SCAN+rVV10, as means over each group. For the surface's own atoms, two numbers are the values before and after the modification. Bonds are judged by distance. A back bond joins two of the starting surface's atoms, other than H and terminal groups, and counts as broken once it's 25% longer or another atom has gone into it. ICOHP (more negative for a stronger covalent bond, and not a bond energy) and the bond order ICOBI come from our DFT code's own, still provisional projection, and compare only between bonds of the same elements. Bader's charges are left out where their basins are in doubt. Löwdin's depend on the projection, and show only trends.", "added_atoms": [{"atoms": "4 S, bonded to 4 Ru", "height_over_those_Å": 1.53, "Bader_charge_e": -0.54, "Löwdin_charge_e": -0.22, "S–Ru": {"length_Å": 2.374, "ICOHP_eV": -2.64, "ICOBI": 0.42}}], "lowest_and_highest_added_atom_over_the_starting_top_Å": [1.22, 1.22], "mean_distance_to_the_nearest_like_added_atom_Å": {"S": 5.03}, "the_surface's_atoms": [{"atoms": "16 Ru, bonded to 1 S of the added atoms", "rise_Å": 0.02, "Bader_charge_e": [-0.04, 0.11], "change_of_Löwdin_charge_e": 0.08, "size_of_the_Hirshfeld_moment_μB": [0.38, 0.15], "back_bonds_an_atom": {"before": 9.0, "kept": 9.0}, "kept_back_bonds": {"to": "Ru", "length_Å": [2.635, 2.645], "ICOHP_eV": [-1.6, -1.5], "ICOBI": [0.359, 0.329]}}], "broken_back_bonds_in_the_cell": 0, "the_cell's_net_and_summed_absolute_moments_μB": {"before": [-0.0, 13.8], "after": [0.0, 9.3], "note": "6.3 of that last sum lies on the held atoms at the slab's back, and not in the modified layer."}}, "levels_eV": {"work_function_before_and_after": {"r²SCAN+rVV10": [4.86, 4.86], "RPBE": [4.57, 4.63], "rev-vdW-DF2": [5.01, 4.99]}, "its_change": {"r²SCAN+rVV10": 0.0, "RPBE": 0.06, "rev-vdW-DF2": -0.02}}, "other_structures": {"others_that_r²SCAN+rVV10_relaxed_to_within_0.01_to_0.2_eV_a_cell": 0}, "structure": {"about": "Relaxed in r²SCAN+rVV10, in Cartesian Å, and without its 32 deepest atoms.", "cell": [[10.788, 0.0, 0.0], [0.0, 8.504, 0.0], [0.0, 0.0, 27.0]], "added": ["S 5.39 1.06 10.86", "S 8.09 5.31 10.86", "S 10.79 1.06 10.86", "S 2.70 5.31 10.86"], "others": ["Ru 8.09 3.23 9.68", "Ru 2.70 3.23 9.68", "Ru 8.09 7.40 9.68", "Ru 10.79 3.15 9.68", "Ru 10.79 7.48 9.68", "Ru 2.70 7.40 9.68", "Ru 5.39 3.15 9.68", "Ru 5.39 7.48 9.68", "Ru 6.69 5.31 8.96", "Ru 9.38 1.06 8.96", "Ru 1.29 5.31 8.96", "Ru 3.99 1.06 8.96", "Ru 4.10 5.31 8.96", "Ru 6.80 1.06 8.96", "Ru 9.49 5.31 8.96", "Ru 1.40 1.06 8.96", "Ru 6.74 7.44 7.43", "Ru 9.44 3.19 7.43", "Ru 1.35 7.44 7.43", "Ru 4.05 3.19 7.43", "Ru 6.74 3.19 7.43", "Ru 9.44 7.44 7.43", "Ru 1.35 3.19 7.43", "Ru 4.05 7.44 7.43", "Ru 5.39 1.06 6.66", "Ru 8.09 5.31 6.66", "Ru 10.79 1.06 6.66", "Ru 2.70 5.31 6.66", "Ru 8.09 1.06 6.61", "Ru 10.79 5.31 6.61", "Ru 2.70 1.06 6.61", "Ru 5.39 5.31 6.61"]}, "notes_on_the_results": {"doubts": ["It's magnetic in r²SCAN+rVV10 (9.3 μB over all atoms) but hardly or not at all in RPBE, so that may be r²SCAN's known excess of magnetism.", "Of the starting surface: It's magnetic in r²SCAN+rVV10 (13.8 μB over all atoms) but hardly or not at all in RPBE, so that may be r²SCAN's known excess of magnetism."]}, "run_times": ["r²SCAN+rVV10 relaxation of the starting surface in our DFT code, with other functionals' single points (64 atoms): 5,924 s on 16 vCPUs (AMD EPYC).", "r²SCAN+rVV10 relaxations of a gas in our DFT code, with other functionals' single points, 5 runs (1 to 3 atoms): 29 to 671 s each on 8 vCPUs (AMD EPYC).", "relaxations with the treatment undone, on the learned potential PET-MAD-S (1.6): 17 s on 32 vCPUs (AMD EPYC).", "r²SCAN+rVV10 relaxations of the surfaces that products leave behind, in our DFT code, with other functionals' single points, 2 runs (63 to 67 atoms): 2,002 to 2,319 s each on 32 vCPUs (AMD EPYC).", "basin hopping on the learned potentials PET-MAD-XS and PET-MAD-S (1.6), 2 runs (68 atoms): 436 to 453 s each on 16 vCPUs (AMD EPYC).", "r²SCAN+rVV10 relaxations of a coverage's candidates in our DFT code, with other functionals' single points (68 atoms): 4,442 s on 32 vCPUs (AMD EPYC).", "relaxations with a learned potential, and not DFT (68 atoms): 1 s on one shared H100."]}